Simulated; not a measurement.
{"formula": "CaZrF6", "space_group": "Cmme", "property": "Bader charges", "method": {"name": "r²SCAN, with Bader's analysis of the density", "program": "our DFT code", "known_error": "In our tests on over 100 crystals, our DFT code's and VASP's mean charges of an element differed by 0.01 e in the median, and by about 0.3 e at most, in perchlorates, where our DFT code's match a calculation with all the electrons."}, "notes": ["A Bader charge is not an oxidation state: in a salt it's usually smaller, and in an alloy it also counts how the atoms share the space.", "Our own script averages the atoms' charges, and gives any maximum of the density on a bond between two like atoms of a non-metal or metalloid to those atoms.", "The remaining notes are on the crystal's structure and ground state.", "The gap of a halide in r²SCAN is typically 25 to 35% too narrow, by our tests."], "caution": "The crystal's structure or ground state is in some doubt; see the notes after the results.", "structure": {"cell": {"a": 7.502, "b": 10.551, "c": 5.171}, "sites": [["Ca", "4g", 0, 0.25, 0.4692], ["Zr", "4a", 0.25, 0, 0], ["F", "8m", 0, 0.0845, 0.1594], ["F", "16o", 0.1818, 0.1289, 0.7291]], "relaxed_in": "r²SCAN", "starting_structure": "a calculated one from the Open Quantum Materials Database"}, "values": {"mean_charges_e": {"Ca": 1.74, "Zr": 2.9, "F": -0.77}, "mean_basin_volumes_Å3": {"Ca": 12.0, "Zr": 9.2, "F": 13.5}}, "ground_state": {"method": "r²SCAN", "program": "our DFT code", "energy_above_hull_meV_per_atom": 18, "magnetic_order": "none"}, "notes_on_the_results": {"notes": ["The remaining notes are on the crystal's structure and ground state.", "The crystal lies 18 meV per atom above another structure of this formula, one from our own calculations in space group P2_1/m."]}, "run_times": {"this_property": ["Our DFT code, r²SCAN single point with Bader charges (16 atoms, 192 k-points): 22 s on 4 vCPUs (AMD EPYC)."]}}